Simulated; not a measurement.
{"formula": "Rb2WBr2F4", "space_group": "I4/mmm", "property": "orbital make-up of the electronic states", "method": {"name": "r²SCAN+U+rVV10 (U = 3 eV on W), with Löwdin's projections of the states", "program": "our DFT code", "known_error": "In our tests on eleven compounds of Cr to Ni, VASP's U, which acts on other orbitals than our DFT code's, gave the d states 1 to 9 points more of the valence edge, in one made the lowest empty state another band's, and moved the d states' centre up by up to 0.4 eV and the anion's p down by up to 0.6 in the five where those were compared, while another choice of orbitals often changes a share by 10 to 60% of itself."}, "notes": ["Our DFT code projects the states on free atoms' orbitals, made orthogonal by Löwdin's method, and our own script averages over energy, so counts and shares are approximate.", "A shell's centre is the mean energy of the middle 80% of its filled states, over all its element's atoms, and its marks are the means around their 10% and 90% points. Its count includes its share of the bonds, so a formally empty shell has one too.", "What a shell has below the lowest energy that is counted, as in the 2s bands of N, O and F, is left out, so its count can be short.", "Energies are from the valence-band top, and states are counted down to −12 eV, or −17 for Rb 4p. A shell may have gaps between its marks, so its centre is a mean and needn't be a level. Weight in a distant band can pull a mark far out, and the centre too.", "The U lowers the filled states of the shell that it acts on and raises the empty ones, so these figures depend on its size.", "The shares of the highest filled and the lowest empty state are means over any states that are degenerate with them. Those within 0.3 eV can differ, since a flatter band nearby can outweigh that state.", "The rest of the states lies in shells that aren't named, such as most elements' outer s, or in no orbital, as between the atoms. Most metals' empty p shells aren't projected on, so their neighbours' counts and shares take in part of that weight.", "These states are calculated without spin–orbit coupling, which would split Br 4p, Rb 4p and W 5d.", "The remaining notes are on the crystal's structure and ground state.", "The magnetic orders were compared without spin–orbit coupling, which is strong on W, and can change which is lowest.", "r²SCAN+U+rVV10 can choose the wrong magnetic order, or give one to a crystal that really has none."], "caution": "The crystal's structure or ground state is in some doubt; see the notes after the results.", "structure": {"cell": {"a": 6.825, "c": 8.81}, "sites": [["Rb", "4d", 0, 0.5, 0.25], ["W", "2a", 0, 0, 0], ["Br", "4e", 0, 0, 0.2927], ["F", "8h", 0.202, 0.202, 0]], "relaxed_in": "r²SCAN+U+rVV10 (U = 3 eV on W)", "starting_structure": "a calculated one from the Alexandria database"}, "values": {"filled_shells": {"Rb 4p": {"electrons_per_atom": 6.0, "centre_eV": -10.01, "lower_mark_eV": -10.1, "upper_mark_eV": -9.9}, "W 5d": {"electrons_per_atom": 3.5, "centre_eV": -3.67, "lower_mark_eV": -6.3, "upper_mark_eV": -0.1}, "Br 4p": {"electrons_per_atom": 5.5, "centre_eV": -2.02, "lower_mark_eV": -3.9, "upper_mark_eV": -1.3}, "F 2p": {"electrons_per_atom": 5.6, "centre_eV": -4.77, "lower_mark_eV": -6.2, "upper_mark_eV": -3.4}}, "shares_within_0.3_eV_of_the_valence_band_top_percent": {"W 5d": 52, "Br 4p": 28, "F 2p": 18, "the rest": 3}, "shares_within_0.3_eV_of_the_conduction_band_bottom_percent": {"W 5d": 77, "F 2p": 19, "the rest": 4}, "shares_of_the_highest_filled_state_percent": {"W 5d": 50, "Br 4p": 32, "F 2p": 17, "the rest": 2}, "shares_of_the_lowest_empty_state_percent": {"W 5d": 76, "F 2p": 19, "the rest": 5}}, "ground_state": {"method": "r²SCAN+U+rVV10", "program": "our DFT code", "energy_above_hull_meV_per_atom": 14, "magnetic_order": "antiferromagnetic"}, "notes_on_the_results": {"notes": ["The highest energy at which Rb 4p holds most of the states is −9.89 eV, and the next band begins 3.30 eV above that.", "The remaining notes are on the crystal's structure and ground state.", "The electrons with a U may settle in several states, and this is the lowest that a search found in this cell.", "The gap in r²SCAN+U+rVV10 may be too narrow, but a U on Mo or W can also open a gap in a crystal that is really a metal."]}, "run_times": {"this_property": ["Our DFT code, r²SCAN+U+rVV10 single point with density of states (18 atoms, 48 k-points, 448-point k-mesh for the density of states, spin-polarised): 34 s on 16 vCPUs (Intel Xeon)."]}}